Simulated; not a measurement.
{"material": "amorphous SiO₂/largely crystalline HfO₂ with an oxide layer of 50% B and 50% P", "family": "dipole layers between amorphous silica and largely crystalline hafnia", "design": {"dopant": "P", "codopant": "B", "share": 50}, "added_cations_1e14_per_cm2": {"B": 3.63, "P": 3.63}, "method": "Learned potentials made this structure. NEP89 quenched the two films, and PET-MAD relaxed them, and then, with every mass set to 25 u, melted the middle of the stack at 5000 K, held it at 3200 K for 4.5 ps, cooled it to 1400 K in 9 ps and then to 100 K, and relaxed it. r²SCAN at 500 eV (PAW, Γ point, dipole correction) then relaxed it for up to 12 steps, towards 0.12 eV/Å. Atoms tagged 0 stayed where the potentials put them, and those tagged 2 moved as one body. The undoped stacks' and crystalline oxides' values were calculated beforehand in the DFT code, with the same PAW files. A threshold shift is the vacuum step of a blank, which is the same stack with a layer of HfO₂, less this stack's. In trials with P alone, no chain of bonds joined the silica to the hafnia in 3 of 16 cells. The shift of such a cell is that of two separate faces with the oxide between them, and not of a bonded gate stack.", "check_against_measurements": "This method missed its check: for six elements, differences between mean shifts were 0.32 V off, where 0.25 was allowed and predicting no change gives 0.44. That supports a large change's direction, and not its size. The other quantities are unchecked. No measured shift was compared for B. No measured shift was compared for P.", "limits": "There is no silicon channel, gate metal or fixed charge, and the layer was put at the interface by hand. The potentials have no explicit long-range electrostatics. PET-MAD's energies favour large dipoles more than r²SCAN's do, so it probably exaggerates differences between layers. The slab's free faces can set its gap. The melt's height is fixed by an assumed volume for each oxide, which the added thickness mostly repeats.", "note": "This is one small glass. Its step scatters from glass to glass by 0.6 to 1.2 V, depending on the layer, so only the mean of many is a prediction. A state's shares are as the DFT code divides it among the atoms, and another division would give other shares.", "zero_of_the_shifts": "The blank only adds HfO₂ to HfO₂, which should shift nothing, yet its vacuum step lies 0.26 ± 0.05 V from that of the stack with no layer, for an unknown cause. So the zero of these shifts is unsure by about that much, and those from the blank were mostly more negative than the measured ones.", "threshold_shift_of_all_cells_V": {"mean": -0.343, "standard_error": 0.113, "cells": 126, "mean_from_the_stack_with_no_layer": -0.078}, "r2SCAN": {"vacuum_step_hafnia_less_silica_eV": -0.5, "slab_gap_eV": 4.142, "highest_filled_state_shares": {"Si": 0.0, "O": 0.96, "Hf": 0.04, "B": 0.0, "P": 0.0}, "lowest_empty_state_shares": {"Si": 0.0, "O": 0.42, "Hf": 0.58, "B": 0.0, "P": 0.0}, "threshold_shift_V": -1.522, "largest_force_left_eV_per_angstrom": 0.339, "dopants": {"B": {"effective_coordination_number": 3.21, "oxygen_bond_angstrom": 1.396, "share_of_its_oxygens_on_Si": 0.31, "share_of_its_oxygens_on_Hf": 0.31}, "P": {"effective_coordination_number": 3.93, "oxygen_bond_angstrom": 1.537, "share_of_its_oxygens_on_Si": 0.06, "share_of_its_oxygens_on_Hf": 0.62}}, "Si_O_Si_bridges": 45, "oxygens_on_one_Si": 6, "O_O_bonds": 0}, "structure_from_the_learned_potentials": {"cell_angstrom": [10.5, 10.5, 30.0], "elements": "Si O Si O Si O Si Si O O O Si O Si O O O Si O O O O Si O Si O O O O Si O O O O O O Si Si Si Si Si O O O O O Si O O O O O O O O O Si O O O Si Si O O O Si O Si O O Si Si O O Hf Hf O O Hf O Hf O O O O Hf Hf O Hf O Hf O O Hf O O O O O Hf O Hf O O O O Hf O O O O Hf O O Hf O O Hf Hf O O Hf O Hf Hf O Hf O O O Hf O O O Hf O O O O O O Hf Hf O O B O B O O P O O P O O O O O O O B B O O P O P", "tags": "010100001111110111111101100110010010111010000111100000100001010011010010121221122121122112221112211121211111221211112211122212121221221222121222111111111111111111111111", "positions_angstrom": [[3.743, 9.258, 7.505], [4.881, 3.339, 11.369], [0.996, 9.025, 6.663], [4.151, 1.132, 10.945], [5.669, 6.847, 7.671], [3.729, 0.395, 7.718], [1.188, 6.043, 6.344], [9.689, 3.949, 6.112], [8.542, 5.731, 12.947], [2.342, 8.592, 12.772], [7.207, 3.593, 12.82], [8.697, 1.334, 9.54], [1.576, 7.406, 10.543], [1.031, 3.329, 10.885], [6.398, 7.084, 9.096], [0.085, 7.256, 12.64], [4.699, 1.782, 13.585], [7.052, 5.176, 12.562], [0.171, 4.406, 10.066], [9.056, 0.176, 10.628], [5.055, 7.337, 15.279], [0.45, 1.844, 11.061], [3.985, 4.706, 6.465], [9.038, 1.666, 12.858], [3.122, 1.974, 13.965], [5.349, 4.508, 5.539], [6.988, 3.467, 7.373], [8.438, 2.663, 10.51], [2.382, 0.9, 12.974], [10.188, 5.199, 8.778], [9.614, 4.097, 7.74], [0.216, 10.15, 12.641], [8.946, 6.193, 9.062], [3.477, 3.138, 6.704], [1.073, 4.007, 12.34], [4.702, 2.614, 8.785], [5.158, 1.835, 12.049], [8.997, 7.225, 12.546], [3.969, 2.609, 10.21], [4.295, 1.884, 7.401], [7.845, 2.366, 12.016], [2.595, 9.152, 6.356], [4.532, 5.652, 7.716], [8.241, 4.316, 5.407], [0.747, 9.041, 8.274], [2.469, 3.187, 10.14], [1.638, 7.218, 12.19], [8.316, 7.636, 11.125], [2.39, 5.893, 12.836], [8.18, 1.117, 6.369], [0.695, 7.567, 5.997], [9.844, 1.242, 8.378], [0.072, 10.287, 6.175], [0.232, 5.026, 5.526], [1.811, 9.995, 10.63], [2.716, 5.594, 5.94], [6.854, 4.629, 6.222], [5.634, 1.477, 6.588], [7.288, 1.22, 8.78], [6.647, 1.28, 11.893], [9.772, 1.103, 6.727], [9.956, 0.804, 11.839], [5.046, 8.304, 7.168], [3.22, 8.6, 8.898], [6.945, 5.457, 10.96], [7.654, 6.588, 10.018], [6.85, 6.189, 6.731], [1.763, 8.746, 9.58], [0.929, 5.877, 7.955], [10.278, 2.436, 5.928], [1.807, 10.057, 12.271], [7.044, 1.832, 7.284], [0.388, 4.718, 17.095], [3.062, 3.087, 22.58], [7.187, 9.501, 17.921], [1.813, 6.579, 24.167], [5.916, 4.834, 24.59], [3.546, 2.21, 18.589], [3.067, 10.254, 20.537], [0.666, 4.83, 24.593], [1.814, 3.081, 24.166], [4.706, 4.985, 18.184], [8.311, 3.081, 22.581], [8.723, 2.96, 19.234], [1.629, 8.331, 17.941], [9.725, 8.329, 23.062], [7.063, 3.082, 24.167], [5.926, 5.86, 13.506], [3.513, 2.995, 20.364], [0.669, 8.33, 24.587], [4.476, 8.333, 23.062], [5.59, 10.083, 22.777], [1.721, 3.844, 19.509], [4.016, 1.16, 17.089], [3.102, 10.151, 18.376], [0.668, 1.332, 24.59], [8.31, 6.584, 22.58], [8.441, 0.723, 17.124], [9.553, 6.931, 15.655], [8.993, 5.182, 16.763], [3.109, 4.835, 24.539], [8.686, 6.683, 20.183], [0.339, 6.578, 22.777], [4.292, 4.849, 20.878], [6.798, 5.677, 20.371], [4.441, 8.319, 20.796], [8.523, 10.0, 20.51], [9.534, 8.334, 21.005], [0.341, 3.082, 22.776], [3.06, 10.081, 22.579], [2.76, 6.618, 19.322], [9.726, 4.83, 23.064], [3.445, 8.926, 16.437], [0.114, 1.196, 18.105], [7.132, 2.194, 17.959], [0.331, 6.721, 19.34], [8.36, 1.335, 24.538], [1.812, 10.08, 24.164], [2.088, 5.062, 17.885], [4.39, 1.228, 20.983], [8.458, 6.133, 18.295], [9.726, 1.332, 23.063], [5.918, 1.332, 24.592], [7.062, 6.582, 24.166], [7.554, 3.771, 20.662], [3.11, 8.332, 24.537], [4.954, 6.565, 19.918], [3.11, 1.333, 24.532], [9.643, 1.174, 20.938], [8.357, 4.833, 24.535], [4.476, 4.833, 23.063], [9.333, 4.864, 20.935], [8.361, 8.332, 24.539], [8.31, 10.083, 22.581], [0.224, 2.355, 19.67], [5.59, 3.082, 22.778], [3.061, 6.582, 22.58], [5.919, 8.334, 24.589], [7.2, 0.471, 19.402], [0.337, 10.081, 22.777], [1.855, 1.362, 20.499], [4.478, 1.332, 23.061], [7.064, 10.082, 24.168], [5.589, 6.584, 22.775], [2.856, 3.602, 13.749], [2.143, 4.524, 13.003], [6.137, 2.97, 19.571], [5.861, 6.109, 14.905], [5.821, 0.361, 17.26], [3.102, 6.518, 16.671], [8.248, 7.577, 15.246], [7.323, 8.347, 19.612], [7.274, 6.338, 15.427], [4.224, 7.517, 16.56], [2.934, 1.463, 15.47], [8.322, 8.126, 13.788], [5.351, 2.845, 16.85], [7.749, 8.692, 16.13], [7.9, 3.585, 16.764], [3.188, 3.955, 16.587], [1.676, 8.692, 20.41], [9.539, 0.382, 17.865], [2.677, 9.134, 17.598], [9.353, 9.692, 18.549], [5.111, 7.668, 17.833], [1.54, 7.603, 19.38], [5.34, 4.964, 15.657], [4.682, 4.253, 16.832]]}, "structure_after_r2SCAN": {"cell_angstrom": [10.5, 10.5, 30.0], "elements": "Si O Si O Si O Si Si O O O Si O Si O O O Si O O O O Si O Si O O O O Si O O O O O O Si Si Si Si Si O O O O O Si O O O O O O O O O Si O O O Si Si O O O Si O Si O O Si Si O O Hf Hf O O Hf O Hf O O O O Hf Hf O Hf O Hf O O Hf O O O O O Hf O Hf O O O O Hf O O O O Hf O O Hf O O Hf Hf O O Hf O Hf Hf O Hf O O O Hf O O O Hf O O O O O O Hf Hf O O B O B O O P O O P O O O O O O O B B O O P O P", "tags": "010100001111110111111101100110010010111010000111100000100001010011010010121221122121122112221112211121211111221211112211122212121221221222121222111111111111111111111111", "positions_angstrom": [[3.743, 9.258, 7.505], [4.986, 3.342, 11.359], [0.996, 9.025, 6.663], [4.223, 1.144, 10.954], [5.669, 6.847, 7.671], [3.729, 0.395, 7.718], [1.188, 6.043, 6.344], [9.689, 3.949, 6.112], [8.617, 5.885, 12.949], [2.402, 8.604, 12.736], [7.316, 3.696, 12.839], [8.699, 1.358, 9.544], [1.615, 7.405, 10.499], [1.065, 3.353, 10.891], [6.398, 7.084, 9.096], [0.151, 7.312, 12.559], [4.758, 1.786, 13.585], [7.146, 5.282, 12.593], [0.206, 4.409, 10.05], [9.076, 0.219, 10.646], [5.26, 7.767, 15.078], [0.51, 1.857, 11.031], [3.985, 4.706, 6.465], [9.13, 1.75, 12.849], [3.176, 2.02, 13.933], [5.349, 4.508, 5.539], [6.988, 3.467, 7.373], [8.458, 2.7, 10.498], [2.446, 0.894, 12.986], [10.188, 5.199, 8.778], [9.614, 4.097, 7.74], [0.268, 10.188, 12.635], [8.946, 6.193, 9.062], [3.477, 3.138, 6.704], [1.065, 4.038, 12.344], [4.702, 2.614, 8.785], [5.234, 1.844, 12.057], [9.068, 7.353, 12.456], [4.028, 2.628, 10.235], [4.295, 1.884, 7.401], [7.917, 2.447, 12.036], [2.595, 9.152, 6.356], [4.532, 5.652, 7.716], [8.241, 4.316, 5.407], [0.747, 9.041, 8.274], [2.538, 3.232, 10.214], [1.701, 7.238, 12.139], [8.358, 7.707, 11.04], [2.439, 5.905, 12.756], [8.18, 1.117, 6.369], [0.695, 7.567, 5.997], [9.844, 1.242, 8.378], [0.072, 10.287, 6.175], [0.232, 5.026, 5.526], [1.83, 10.004, 10.618], [2.716, 5.594, 5.94], [6.854, 4.629, 6.222], [5.634, 1.477, 6.588], [7.288, 1.22, 8.78], [6.739, 1.334, 11.952], [9.772, 1.103, 6.727], [10.009, 0.845, 11.835], [5.046, 8.304, 7.168], [3.22, 8.6, 8.898], [6.996, 5.512, 10.988], [7.669, 6.618, 10.004], [6.85, 6.189, 6.731], [1.767, 8.757, 9.571], [0.929, 5.877, 7.955], [10.278, 2.436, 5.928], [1.856, 10.069, 12.262], [7.044, 1.832, 7.284], [0.578, 5.112, 17.214], [3.422, 3.786, 22.384], [7.706, 10.182, 17.677], [2.173, 7.278, 23.97], [6.277, 5.532, 24.394], [3.796, 2.49, 18.49], [3.23, 11.114, 20.321], [1.027, 5.529, 24.396], [2.174, 3.78, 23.97], [4.613, 5.197, 18.155], [8.672, 3.78, 22.384], [8.868, 3.659, 19.03], [1.893, 8.821, 17.796], [10.085, 9.028, 22.866], [7.424, 3.78, 23.97], [6.062, 6.03, 13.525], [4.181, 3.753, 20.023], [1.029, 9.029, 24.39], [4.836, 9.032, 22.866], [5.951, 10.782, 22.58], [2.206, 4.466, 19.418], [4.3, 1.502, 16.954], [3.43, 10.549, 18.246], [1.029, 2.031, 24.393], [8.671, 7.283, 22.383], [8.782, 1.464, 16.934], [9.776, 7.328, 15.45], [9.265, 5.669, 16.676], [3.47, 5.534, 24.342], [9.065, 7.349, 20.005], [0.699, 7.277, 22.58], [4.746, 5.583, 20.745], [7.192, 6.35, 20.158], [4.911, 8.939, 20.653], [8.895, 10.722, 20.326], [9.881, 9.035, 20.799], [0.702, 3.781, 22.58], [3.42, 10.78, 22.382], [3.129, 7.229, 19.198], [10.086, 5.528, 22.867], [3.744, 9.373, 16.288], [0.39, 2.132, 17.962], [7.353, 2.808, 17.807], [0.707, 7.287, 19.294], [8.721, 2.034, 24.342], [2.172, 10.779, 23.967], [2.344, 5.631, 17.795], [4.681, 1.933, 20.816], [8.821, 6.778, 18.116], [10.086, 2.031, 22.866], [6.278, 2.03, 24.395], [7.422, 7.281, 23.969], [7.821, 4.453, 20.515], [3.471, 9.03, 24.34], [5.3, 7.281, 19.775], [3.47, 2.032, 24.335], [9.882, 1.956, 20.747], [8.718, 5.532, 24.338], [4.836, 5.532, 22.867], [9.701, 5.439, 20.699], [8.721, 9.031, 24.342], [8.67, 10.782, 22.385], [0.493, 3.234, 19.579], [5.95, 3.781, 22.582], [3.421, 7.281, 22.383], [6.279, 9.033, 24.393], [7.542, 1.137, 19.199], [0.697, 10.78, 22.58], [1.927, 1.992, 20.366], [4.838, 2.03, 22.864], [7.424, 10.781, 23.971], [5.95, 7.283, 22.579], [2.949, 3.624, 13.602], [2.179, 4.547, 12.941], [6.298, 3.635, 19.443], [6.055, 6.506, 14.864], [6.165, 0.844, 17.07], [3.296, 6.983, 16.472], [8.458, 7.989, 15.089], [7.774, 9.024, 19.323], [7.453, 6.814, 15.352], [4.46, 7.935, 16.383], [2.986, 1.669, 15.47], [8.454, 8.407, 13.587], [5.478, 3.264, 16.668], [8.085, 9.193, 15.914], [8.023, 4.189, 16.566], [3.265, 4.4, 16.347], [2.068, 9.315, 20.27], [9.904, 1.239, 17.712], [2.966, 9.577, 17.451], [9.796, 10.524, 18.382], [5.349, 7.977, 17.642], [1.907, 8.194, 19.294], [5.551, 5.518, 15.813], [4.732, 4.622, 16.71]]}, "run_times": ["melt and quench of 2 cells with the learned potential PET-MAD, 64 runs (168 atoms): 2,124 to 6,098 s each on 4 vCPUs (AMD EPYC, Intel Xeon).", "r²SCAN relaxation, 128 runs (168 atoms): 118 to 1,279 s each on 16 vCPUs (AMD EPYC, Intel Xeon).", "HSE06 single point, 4 runs (168 atoms): 417 to 1,063 s each on 16 vCPUs (AMD EPYC, Intel Xeon)."]}